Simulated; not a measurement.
{"formula": "C6H2F4", "space_group": "P2_1/c", "property": "effective masses", "method": {"name": "r²SCAN+rVV10 without spin–orbit coupling or phonons, as the bare bands' conductivity masses, averaged over each edge's carriers at 300 K", "program": "The DFT code and BoltzTraP2 26.3.1"}, "notes": ["A carrier's mass is the harmonic mean over directions.", "The distance to the next band is the least at one k-point, among the states within 0.1 eV of the edge.", "Coordinates of k are in the reciprocal axes of the conventional cell.", "The remaining notes are on the crystal's structure and ground state.", "In a crystal of molecules, the gap in r²SCAN+rVV10 was typically 35 to 45% narrower than by G₀W₀ in our tests."], "structure": {"cell": {"a": 4.431, "b": 9.899, "c": 6.029, "beta": 106.06}, "sites": [["C", "4e", 0.0967, 0.1317, 0.0095], ["C", "4e", 0.1826, 0.5966, 0.6486], ["C", "4e", 0.2781, 0.0366, 0.1564], ["H", "4e", 0.3229, 0.6714, 0.7624], ["F", "4e", 0.1965, 0.2397, 0.5215], ["F", "4e", 0.4496, 0.575, 0.1963]], "relaxed_in": "r²SCAN+rVV10", "starting_structure": "a measured one from the Crystallography Open Database"}, "values": {"electron_mass_mₑ": 3.1, "electron_masses_by_direction_mₑ": {"along a": 1.3, "normal to the ab plane": 8.1, "along b": 14}, "electron_density_of_states_mass_mₑ": 6.4, "effective_density_of_conduction_states_at_300_K_per_cm3": 4e+20, "conduction_bottom_at": "near k = (0.03, 0, 0.33)", "distance_to_the_next_conduction_band_eV": 0.0, "hole_mass_mₑ": 4.0, "hole_masses_by_direction_mₑ": {"along a": 1.5, "normal to the ab plane": 24, "along b": 31}, "hole_density_of_states_mass_mₑ": 11, "effective_density_of_valence_states_at_300_K_per_cm3": 9.4e+20, "valence_top_at": "zone-boundary point k = (0.5, 0.5, −0.5)", "distance_to_the_next_valence_band_eV": 0.0}, "ground_state": {"method": "r²SCAN+rVV10", "program": "dft", "energy_above_hull_meV_per_atom": 319, "magnetic_order": "none"}, "notes_on_the_results": {"notes": ["Two bands meet at the valence top, to within 5 meV.", "The remaining notes are on the crystal's structure and ground state.", "Its volume ends 8% smaller than in the measured structure from which it began. The calculation leaves out thermal and zero-point expansion."], "on_the_method": {"known_error": "We have no test on crystals of molecules or on bands as narrow as its electrons' and holes', whose masses depend strongly on the functional, and whose real carriers often hop as small polarons."}}, "run_times": {"this_property": ["r²SCAN+rVV10 single point with band energies, 5 runs (24 atoms, 40 k-points): from 7 s (bands at 72 k-points) to 14 s (bands at 320 k-points) on 16 vCPUs (AMD EPYC), summing to 56 s.", "r²SCAN+rVV10 single point with band energies (24 atoms, 40 k-points, bands at 2 k-points): 10 s on 4 vCPUs (AMD EPYC).", "BoltzTraP2, band interpolation and Boltzmann transport (24 atoms, 4 bands, 578 irreducible k-points): 7 s on 4 vCPUs (AMD EPYC).", "Together these used 16 vCPU-minutes."]}}